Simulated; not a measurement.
{"formula": "Ag6PdF8", "space_group": "P-31m", "property": "refractive index and optical absorption", "method": {"name": "r²SCAN by independent particles, moved to HSE06's gap, without excitons, local fields, phonons or spin–orbit coupling", "program": "dft", "known_error": "We have no test on magnets, and in our tests on 54 other crystals with direct gaps over 1.2 eV, it missed the refractive index measured below the gap by 3% on average."}, "notes": ["The onsets share the error of HSE06's gap. In our one test on a magnet of a 4d or 5d metal HSE06's gap was about 2 eV wider than the measured one, and in 44 magnetic insulators of 3d metals it missed by 0.7 eV on average.", "The remaining notes are on the crystal's structure and ground state.", "r²SCAN can choose the wrong magnetic order, or give one to a crystal that really has none."], "caution": "Some of these results are doubtful; see the notes after them.", "structure": {"cell": {"a": 7.155, "c": 4.918}, "sites": [["Ag", "6k", 0.3949, 0, 0.2622], ["Pd", "1a", 0, 0, 0], ["F", "2d", "1/3", "2/3", 0.5], ["F", "6k", 0.2629, 0, 0.7752]], "relaxed_in": "r²SCAN", "starting_structure": "a calculated one from the Alexandria database"}, "values": {"refractive_index_at_long_wavelengths": 1.89, "electronic_permittivity": 3.56, "refractive_index_at_589_nm": 1.96, "refractive_index_at_589_nm_by_polarisation": {"across c": 1.96, "along c": 1.97}, "birefringence_at_long_wavelengths": 0.009, "birefringence_at_589_nm": 0.007, "abbe_number": null, "onset_of_direct_absorption_at_1_per_μm_eV": 2.96, "onset_above_band_gap_eV": 0.87, "onset_of_direct_absorption_at_10_per_μm_eV": 3.69, "direct_absorption_at_589_nm_per_μm": 0, "efficiency_of_an_ideal_solar_cell_0.5_μm_thick_by_direct_absorption_percent": 6.0}, "ground_state": {"method": "r²SCAN", "program": "dft", "energy_above_hull_meV_per_atom": 52, "magnetic_order": "antiferromagnetic"}, "notes_on_the_results": {"notes": ["Every transition is moved up by 1.43 eV, which makes the least direct gap 2.16 eV, as in HSE06. The band gap in HSE06 is 2.10 eV, and without phonons nothing is absorbed between the two.", "The transition across r²SCAN's least direct gap is forbidden or nearly so: its Kane energy 2|p|²/m is under 0.01 eV. No transition at that point up to 3.0 eV higher has a mean Kane energy of 1 eV.", "Direct absorption that is under 1 per μm, but can still matter in a thick piece, begins at the least direct gap of 2.16 eV.", "Some polarisation reaches 1 per μm at 2.70 eV, and at 3.00 eV all of them do, a spread of 0.30 eV. By axis, it is first reached at 3.00 eV across c and 2.70 eV along c.", "Up to 9 eV, the mean ε₂, smoothed by 0.1 eV, has peaks of 3.0 at 4.0 eV, 2.5 at 6.7 eV and 2.1 at 7.7 eV.", "The mean index rises by 0.0831 from 656 to 486 nm, for an Abbe number of 11.6, which doesn't count, since the crystal absorbs at or near those wavelengths.", "Sunlight (AM1.5G) offers 12.6 mA/cm² above the band gap of 2.10 eV, of which a film 500 nm thick on a mirror, with no reflection at its front, absorbs 3.7 by direct transitions. With only the radiative loss of a perfect absorber with that gap, a film's efficiency would be 6.0%. That is as uncertain as the absorption near the edge.", "The shift exceeds the gap that it corrects, so the strength of the absorption near the edge is uncertain. Where that absorption is strong, the index is uncertain too, even at long wavelengths. In a magnet one shift for all transitions is crude, and those within an ion's own shell, which colour many such crystals, are missing.", "The remaining notes are on the crystal's structure and ground state.", "The crystal's relaxation began in space group P-3 with 15 atoms in the primitive cell, and ended within 0.03 Å of the higher symmetry of space group P-31m.", "Without a U, the gap in r²SCAN of a compound with moments on an open d shell can be several times too narrow."]}, "run_times": {"this_property": ["HSE06 single point with band energies (30 atoms, 18 k-points, bands at 2 k-points, spin-polarised): 53 s on 32 vCPUs (AMD EPYC).", "r²SCAN single point with independent-particle optics (30 atoms, 81 k-points, 290 bands, k·p interpolation between the k-points, spin-polarised): 84 s on 16 vCPUs (AMD EPYC).", "r²SCAN single point with independent-particle optics (30 atoms, 81 k-points, 1 k-point for the optics, 49 empty bands, spin-polarised): 32 s on 16 vCPUs (AMD EPYC).", "Together these used 59 vCPU-minutes."]}}